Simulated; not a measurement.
{"formula": "Y2Hf2O7", "space_group": "Fd-3m", "property": "Seebeck coefficient against doping and temperature", "of": {"carriers": "electrons"}, "method": {"name": "Boltzmann equation at a constant relaxation time, on r²SCAN's bands with spin–orbit coupling", "program": "The DFT code and BoltzTraP2 26.3.1", "known_error": "In our only tests with gaps over 1 eV in r²SCAN, on three oxides and TiCoSb, whose gaps reach 2.2 eV, it fell short of all 14 measured coefficients, typically by a third."}, "notes": ["BoltzTraP2 interpolated the bands from 40 k-points that symmetry leaves distinct, and misses further points near the edges by about 2 meV.", "Each mass is that of one parabolic band with as many electrons and the same conductivity or Seebeck coefficient.", "While one sign of carrier conducts, the coefficient depends on how the relaxation time changes with energy, and not on its length. The second set of values has scattering in proportion to the density of states, which in doped crystals missed measurements by more, nearly always falling short, and sometimes had the wrong sign.", "The highest power factor is sought among the dopings of 10¹⁷ to 10²¹ per cm³ that give the coefficient the carriers' own sign, and leave the Fermi level within 0.5 eV of the gap.", "Doping only moves the Fermi level in the static crystal's bands, which is crude at 10²¹ per cm³. Phonon drag and polarons are left out, and whether the crystal can be so doped or so heated isn't calculated.", "The remaining notes are on the crystal's structure and ground state.", "The gap in r²SCAN is typically 20 to 30% too narrow, by our tests."], "values": {"net_doping_per_cm3": [1e+18, 1e+19, 1e+20, 1e+21], "seebeck_coefficient_microvolt_per_K": {"300 K": [-445, -252, -92, -23], "600 K": [-538, -341, -160, -45], "900 K": [-593, -396, -207, -64]}, "seebeck_coefficient_with_scattering_by_density_of_states_microvolt_per_K": {"300 K": [-392, -202, -56, 0], "600 K": [-481, -285, -108, -2], "900 K": [-532, -335, -148, -9]}, "conductivity_over_relaxation_time_1e18_per_ohm_m_s": {"300 K": [0.039, 0.39, 3.6, 24], "600 K": [0.036, 0.36, 3.4, 23], "900 K": [0.033, 0.32, 3.1, 22]}, "fermi_level_above_the_conduction_band_bottom_eV": {"300 K": [-0.07, 0.0, 0.1, 0.41], "600 K": [-0.19, -0.07, 0.08, 0.4], "900 K": [-0.35, -0.17, 0.04, 0.38]}, "conductivity_mass_in_electron_masses": {"300 K": [0.72, 0.73, 0.78, 1.2], "600 K": [0.79, 0.79, 0.84, 1.2], "900 K": [0.87, 0.87, 0.91, 1.3]}, "seebeck_mass_in_electron_masses": {"300 K": [0.69, 0.69, 0.7, 0.77], "600 K": [0.7, 0.71, 0.72, 0.76], "900 K": [0.72, 0.72, 0.73, 0.73]}, "highest_power_factor_over_relaxation_time_1e10_W_per_m_K2_s": {"300 K": 3.3, "600 K": 8.7, "900 K": 15}, "doping_at_that_power_factor_per_cm3": {"300 K": 5e+19, "600 K": 1e+20, "900 K": 2e+20}, "seebeck_coefficient_at_that_power_factor_microvolt_per_K": {"300 K": -137, "600 K": -139, "900 K": -149}, "gap_of_these_bands_eV": 3.69}, "structure": {"origin_choice": 2, "cell": {"a": 10.457}, "sites": [["Y", "16c", 0, 0, 0], ["Hf", "16d", 0.5, 0.5, 0.5], ["O", "8a", 0.125, 0.125, 0.125], ["O", "48f", 0.4117, 0.125, 0.125]], "relaxed_in": "r²SCAN", "starting_structure": "a calculated one from the Materials Project"}, "ground_state": {"method": "r²SCAN", "program": "dft", "energy_above_hull_meV_per_atom": 34, "magnetic_order": "none"}, "notes_on_the_results": {"notes": ["The bands have a gap of 3.69 eV, against a gap of 3.76 eV without spin–orbit coupling.", "Within 0.3 eV of their bottom, the conduction bands have minima at Γ (one valley)."]}, "run_times": {"this_property": ["r²SCAN+SOC single point with band energies, 3 runs (22 atoms, 3×3×3 k-mesh): from 12 s (bands at 10 k-points) to 32 s (bands at 51 k-points) on 16 vCPUs (AMD EPYC), summing to 59 s.", "BoltzTraP2, band interpolation and Boltzmann transport (22 atoms, 13 bands, 40 irreducible k-points): 4 s on 4 vCPUs (AMD EPYC).", "BoltzTraP2, band interpolation and search for valleys (22 atoms, 13 bands, 40 irreducible k-points): 2 s on 4 vCPUs (AMD EPYC).", "Together these used 16 vCPU-minutes."]}}